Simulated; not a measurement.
{"formula": "K2Ca2Si2O7", "space_group": "P-31m", "property": "orbital make-up of the electronic states", "method": {"name": "r²SCAN, with Löwdin's projections of the states", "program": "our DFT code", "known_error": "In our tests on 61 crystals, our DFT code and VASP agreed within 0.05 eV on a centre and 1 point on a share nine times in ten, but another choice of orbitals often changes a share by 10 to 60% of itself, and typically moves a centre by 0.1 eV, or by 0.3 for an early metal's d and 0.7 for a metal's p."}, "notes": ["Our DFT code projects the states on free atoms' orbitals, made orthogonal by Löwdin's method, and our own script averages over energy, so counts and shares are approximate.", "A shell's centre is the mean energy of the middle 80% of its filled states, over all its element's atoms, and its marks are the means around their 10% and 90% points. Its count includes its share of the bonds, so a formally empty shell has one too.", "What a shell has below the lowest energy that is counted, as in the 2s bands of N, O and F, is left out, so its count can be short.", "Energies are from the valence-band top, and states are counted down to −12 eV, or −17 for K 3p. A shell may have gaps between its marks, so its centre is a mean and needn't be a level. Weight in a distant band can pull a mark far out, and the centre too.", "The shares of the highest filled and the lowest empty state are means over any states that are degenerate with them. Those within 0.3 eV can differ, since a flatter band nearby can outweigh that state.", "The empty d shell of Ca is projected on for the shares, and not for the counts.", "The d shell of Ca is wide enough to take in part of the neighbours' states, so its weight in the filled states can be too high.", "The remaining notes are on the crystal's structure and ground state.", "The gap in r²SCAN is typically 20 to 30% too narrow, by our tests."], "caution": "Some of these results are doubtful; see the notes after them.", "values": {"filled_shells": {"K 3p": {"electrons_per_atom": 6.0, "centre_eV": -12.13, "lower_mark_eV": -12.6, "upper_mark_eV": -11.8}, "Si 3p": {"electrons_per_atom": 0.9, "centre_eV": -3.4, "lower_mark_eV": -5.7, "upper_mark_eV": -1.6}, "O 2p": {"electrons_per_atom": 5.3, "centre_eV": -1.83, "lower_mark_eV": -4.4, "upper_mark_eV": -0.2}}, "shares_within_0.3_eV_of_the_valence_band_top_percent": {"O 2p": 96, "Ca 3d": 2, "the rest": 2}, "shares_within_0.3_eV_of_the_conduction_band_bottom_percent": {"O 2p": 3, "the rest": 97}, "shares_of_the_highest_filled_state_percent": {"O 2p": 98, "the rest": 2}, "shares_of_the_lowest_empty_state_percent": {"O 2p": 1, "the rest": 99}}, "structure": {"cell": {"a": 5.41, "c": 6.893}, "sites": [["K", "2c", "1/3", "2/3", 0], ["Ca", "2d", "1/3", "2/3", 0.5], ["Si", "2e", 0, 0, 0.2426], ["O", "1a", 0, 0, 0], ["O", "6k", 0.2915, 0, 0.3027]], "relaxed_in": "r²SCAN", "starting_structure": "a calculated one, made by putting other elements into a structure from the Materials Project or the Crystallography Open Database and relaxing it with the learned potential PET-OMat"}, "ground_state": {"method": "r²SCAN", "program": "our DFT code", "energy_above_hull_meV_per_atom": 11, "magnetic_order": "none"}, "notes_on_the_results": {"notes": ["The highest energy at which K 3p holds most of the states is −11.71 eV, and the next band begins 4.30 eV above that.", "The rest of the states lies in shells that aren't named, such as most elements' outer s, or in no orbital, as between the atoms. At the conduction-band bottom it is so large that the named shells are a poor description. Most metals' empty p shells aren't projected on, so their neighbours' counts and shares take in part of that weight."]}, "run_times": {"this_property": ["Our DFT code, r²SCAN single point with density of states, 2 runs (13 atoms, 144 k-points, 1,152-point k-mesh for the density of states): 8 to 11 s each on 16 vCPUs.", "Of these, the runs added for the analysis of the shells (methods run: r²SCAN) used 2.9 vCPU-minutes.", "Of these, the runs added for the analysis of the band edges (methods run: r²SCAN) used 2.1 vCPU-minutes.", "A calculation may also rest on runs that weren't added for it."]}}